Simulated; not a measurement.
{"formula": "RaY2PdO5", "space_group": "P4/mbm", "property": "electric field gradients and quadrupole couplings", "method": {"name": "r²SCAN", "program": "dft", "known_error": "In our tests on 74 crystals, 83 quadrupole couplings of various elements lay typically 10% from the measured ones, and within 25% four times in five, though small ones can be far off."}, "notes": ["The gradients are for atoms at rest. Vzz is the tensor's principal value of largest size. A coupling is the size of eQVzz/h, for the isotope's tabulated quadrupole moment Q (Stone, IAEA, INDC(NDS)-0833, 2021). A site's number counts its element's sites in the structure's order.", "We haven't compared a gradient at Ra with measurement, so the known error doesn't cover it.", "The values leave out spin–orbit coupling.", "The remaining notes are on the crystal's structure and ground state.", "Nearly all the compounds of Ra from which the hull is built are copies of like elements' compounds, so a missing competing phase is likelier than usual.", "In our tests on compounds of Rh, Ir, Pd, Pt or Au with oxygen or a halogen, the gap in r²SCAN was typically 30 to 50% narrower than HSE06's, which may itself be too wide."], "structure": {"cell": {"a": 6.57, "c": 5.903}, "sites": [["Ra", "2a", 0, 0, 0], ["Y", "4h", 0.1738, 0.6738, 0.5], ["Pd", "2d", 0, 0.5, 0], ["O", "2b", 0, 0, 0.5], ["O", "8k", 0.3613, 0.8613, 0.2613]], "relaxed_in": "r²SCAN", "starting_structure": "a guess, made by putting other elements into another crystal's structure, with its cell estimated from like compounds, by learned potentials and a fit to DFT's volumes"}, "values": {"sites": {"Ra": {"Vzz_1e21_V_per_m2": -23.1, "asymmetry": 0.0}, "Y": {"Vzz_1e21_V_per_m2": 5.57, "asymmetry": 0.17}, "Pd": {"Vzz_1e21_V_per_m2": null}, "O1": {"Vzz_1e21_V_per_m2": -1.82, "asymmetry": 0.0, "Vzz_axis": "along c", "isotope": "17O", "quadrupole_coupling_size_MHz": 1.12, "highest_NQR_line_MHz": 0.337}, "O2": {"Vzz_1e21_V_per_m2": 7.81, "asymmetry": 0.08, "Vzz_axis": "towards a neighbouring Pd", "isotope": "17O", "quadrupole_coupling_size_MHz": 4.83, "highest_NQR_line_MHz": 1.45}}}, "ground_state": {"method": "r²SCAN", "program": "dft", "energy_above_hull_meV_per_atom": 3, "magnetic_order": "none"}, "notes_on_the_results": {"notes": ["In 10²¹ V/m², Vzz comes out as +6.03 (asymmetry 0.25) at Pd. That isn't given as a value, since it's what is left of large parts that cancel, on which our codes have disagreed.", "By Löwdin's projections, O1's p orbital along the axis of Vzz holds 1.71 electrons, and the two across it 1.66 each on average; O2's p orbital along the axis of Vzz holds 1.53 electrons, and the two across it 1.72 each on average. These counts move charge from anions to cations, so they compare only between sites with like neighbours, and to about 0.03 electron. In our tests an imbalance of under 0.2 electron followed the gradient poorly."]}, "run_times": {"this_property": ["r²SCAN single point with electric field gradients (18 atoms, 144 k-points): 15 s on 4 vCPUs (Intel Xeon).", "r²SCAN single point (18 atoms, 144 k-points): 19 s on 4 vCPUs (Intel Xeon).", "Together these used 2.3 vCPU-minutes."]}}